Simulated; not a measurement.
{"formula": "UV2O8", "space_group": "Pnma", "property": "Bader charges", "method": {"name": "r²SCAN, with Bader's analysis of the density", "program": "our DFT code", "known_error": "In our tests on over 100 crystals, our DFT code's and VASP's mean charges of an element differed by 0.01 e in the median, and by about 0.3 e at most, in perchlorates, where our DFT code's match a calculation with all the electrons."}, "notes": ["Sites are numbered by element in the order of the structure's list, and are given only where an element's atoms differ by 0.05 e or more.", "A Bader charge is not an oxidation state: in a salt it's usually smaller, and in an alloy it also counts how the atoms share the space.", "Our own script averages the atoms' charges, and gives any maximum of the density on a bond between two like atoms of a non-metal or metalloid to those atoms.", "The values leave out spin–orbit coupling.", "The remaining notes are on the crystal's structure and ground state.", "Where empty 5f levels set the gap, that in r²SCAN can be far narrower than a hybrid functional's, and we haven't tested it against measurement.", "With spin–orbit coupling a gap in r²SCAN is usually too narrow, so it needn't be nearer the real one than the gap without."], "caution": "The crystal's structure or ground state is in some doubt; see the notes after the results.", "values": {"mean_charges_e": {"U": 3.14, "V": 2.3, "O": -0.97}, "charges_of_unlike_sites_e": {"O1": -0.84, "O2": -0.97, "O3": -1.04, "O4": -0.96, "O5": -0.96}, "mean_basin_volumes_Å3": {"U": 14.5, "V": 7.8, "O": 17.7}}, "structure": {"cell": {"a": 5.759, "b": 11.948, "c": 10.718}, "sites": [["U", "4c", 0.0664, 0.25, 0.1018], ["V", "8d", 0.17, 0.5717, 0.1683], ["O", "4c", 0.2993, 0.25, 0.9953], ["O", "4c", 0.3308, 0.25, 0.2849], ["O", "8d", 0.065, 0.1144, 0.7376], ["O", "8d", 0.1419, 0.6309, 0.0293], ["O", "8d", 0.1661, 0.0659, 0.1556]], "relaxed_in": "r²SCAN", "starting_structure": "a calculated one from the Materials Project"}, "ground_state": {"method": "r²SCAN", "program": "our DFT code", "energy_above_hull_meV_per_atom": 0, "magnetic_order": "none"}, "notes_on_the_results": {"notes": ["The basins leave out 7% of the cell, where the density is under 0.001 electrons per bohr³.", "The remaining notes are on the crystal's structure and ground state.", "Learned potentials relaxed some other structures of this formula and put them higher, and DFT didn't calculate them, so one may still be lower.", "The ground state's band edges weren't searched for again with spin–orbit coupling, so its gap with that may be too wide."]}, "run_times": {"this_property": ["Our DFT code, r²SCAN single point with Bader charges (44 atoms, 60 k-points): 37 s on 16 vCPUs (AMD EPYC)."]}}